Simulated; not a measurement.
{"formula": "CaHf7O15", "space_group": "P1", "property": "orbital make-up of the electronic states", "method": {"name": "r²SCAN, with Löwdin's projections of the states", "program": "our DFT code", "known_error": "In our tests on 61 crystals, our DFT code and VASP agreed within 0.05 eV on a centre and 1 point on a share nine times in ten, but another choice of orbitals often changes a share by 10 to 60% of itself, and typically moves a centre by 0.1 eV, or by 0.3 for an early metal's d and 0.7 for a metal's p."}, "notes": ["Our DFT code projects the states on free atoms' orbitals, made orthogonal by Löwdin's method, and our own script averages over energy, so counts and shares are approximate.", "A shell's centre is the mean energy of the middle 80% of its filled states, over all its element's atoms, and its marks are the means around their 10% and 90% points. Its count includes its share of the bonds, so a formally empty shell has one too.", "What a shell has below the lowest energy that is counted, as in the 2s bands of N, O and F, is left out, so its count can be short.", "Energies are from the valence-band top, and states are counted down to −12 eV. A shell may have gaps between its marks, so its centre is a mean and needn't be a level. Weight in a distant band can pull a mark far out, and the centre too.", "The shares of the highest filled and the lowest empty state are means over any states that are degenerate with them. Those within 0.3 eV can differ, since a flatter band nearby can outweigh that state.", "The rest of the states lies in shells that aren't named, such as most elements' outer s, or in no orbital, as between the atoms. Most metals' empty p shells aren't projected on, so their neighbours' counts and shares take in part of that weight.", "The empty d shell of Ca is projected on for the shares, and not for the counts.", "The d shell of Ca is wide enough to take in part of the neighbours' states, so its weight in the filled states can be too high.", "These states are calculated without spin–orbit coupling, which would split Hf 5d.", "The remaining notes are on the crystal's structure and ground state.", "The gap in r²SCAN is typically 20 to 30% too narrow, by our tests."], "values": {"filled_shells": {"Hf 5d": {"electrons_per_atom": 1.7, "centre_eV": -3.41, "lower_mark_eV": -4.9, "upper_mark_eV": -1.3}, "O 2p": {"electrons_per_atom": 5.0, "centre_eV": -2.35, "lower_mark_eV": -4.5, "upper_mark_eV": -0.5}}, "shares_within_0.3_eV_of_the_valence_band_top_percent": {"O 2p": 95, "Hf 5d": 2, "the rest": 2}, "shares_within_0.3_eV_of_the_conduction_band_bottom_percent": {"Hf 5d": 77, "O 2p": 13, "Ca 3d": 3, "the rest": 7}, "shares_of_the_highest_filled_state_percent": {"O 2p": 96, "Hf 5d": 2, "the rest": 2}, "shares_of_the_lowest_empty_state_percent": {"Hf 5d": 69, "O 2p": 13, "Ca 3d": 2, "the rest": 16}}, "structure": {"cell": {"a": 7.2, "b": 7.319, "c": 10.192, "alpha": 90.66, "beta": 90.56, "gamma": 90.11}, "sites": [["Ca", "1a", -0.0003, 0, 0.0006], ["Ca", "1a", 0.0101, 0.5025, 0.5091], ["Hf", "1a", 0.0153, 0.4987, 0.0156], ["Hf", "1a", 0.2503, 0.7672, 0.2568], ["Hf", "1a", 0.2529, 0.2671, 0.2646], ["Hf", "1a", 0.2577, 0.2552, 0.7644], ["Hf", "1a", 0.2635, 0.7178, 0.7602], ["Hf", "1a", 0.4896, 0.5013, 0.0157], ["Hf", "1a", 0.5028, 0.5268, 0.4901], ["Hf", "1a", 0.5056, 0.023, 0.0205], ["Hf", "1a", 0.516, 0.001, 0.4946], ["Hf", "1a", 0.7457, 0.2118, 0.7497], ["Hf", "1a", 0.7517, 0.7498, 0.7471], ["Hf", "1a", 0.7626, 0.7446, 0.2379], ["Hf", "1a", 0.7681, 0.2488, 0.2587], ["Hf", "1a", 0.9961, 0.9957, 0.4951], ["O", "1a", 0.03, 0.2372, 0.3832], ["O", "1a", 0.0299, 0.7429, 0.1284], ["O", "1a", 0.0361, 0.1904, 0.6475], ["O", "1a", 0.0597, 0.7839, 0.6298], ["O", "1a", 0.2463, 0.4904, 0.8886], ["O", "1a", 0.259, 0.4827, 0.134], ["O", "1a", 0.2583, 0.965, 0.4117], ["O", "1a", 0.2661, 0.5382, 0.3762], ["O", "1a", 0.2682, 0.033, 0.1518], ["O", "1a", 0.2802, 0.9832, 0.8658], ["O", "1a", 0.2915, 0.4758, 0.6413], ["O", "1a", 0.4662, 0.7609, 0.1102], ["O", "1a", 0.4711, 0.162, 0.6562], ["O", "1a", 0.471, 0.7709, 0.6182], ["O", "1a", 0.4696, 0.2581, 0.4041], ["O", "1a", 0.5286, 0.2634, 0.1401], ["O", "1a", 0.5296, 0.2754, 0.8896], ["O", "1a", 0.5374, 0.7614, 0.3682], ["O", "1a", 0.5383, 0.6699, 0.8578], ["O", "1a", 0.7175, 0.9832, 0.8701], ["O", "1a", 0.728, 0.4824, 0.6455], ["O", "1a", 0.7385, 0.4873, 0.3597], ["O", "1a", 0.7408, 0.9871, 0.1368], ["O", "1a", 0.7506, 0.0402, 0.386], ["O", "1a", 0.7503, 0.5409, 0.0928], ["O", "1a", 0.7611, 0.9759, 0.6224], ["O", "1a", 0.9502, 0.2882, 0.8802], ["O", "1a", 0.9688, 0.6961, 0.8658], ["O", "1a", 0.9758, 0.7692, 0.3673], ["O", "1a", 0.9875, 0.2746, 0.1409]], "relaxed_in": "r²SCAN", "starting_structure": "a calculated one from the Open Quantum Materials Database"}, "ground_state": {"method": "r²SCAN", "program": "our DFT code", "energy_above_hull_meV_per_atom": 58, "magnetic_order": "none"}, "run_times": {"this_property": ["Our DFT code, r²SCAN single point with density of states, 2 runs (46 atoms, 48 k-points, 384-point k-mesh for the density of states): 21 min each on 16 vCPUs (AMD EPYC).", "Of these, the runs added for the analysis of the shells (methods run: r²SCAN) used 5.7 vCPU-hours.", "Of these, the runs added for the analysis of the band edges (methods run: r²SCAN) used 5.6 vCPU-hours.", "A calculation may also rest on runs that weren't added for it."]}}